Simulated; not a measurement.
{"formula": "Ba2CoO4", "space_group": "Cmcm", "property": "Bader charges", "method": {"name": "r²SCAN+U (U = 2.3 eV on Co), with Bader's analysis of the density", "program": "our DFT code", "known_error": "In our tests on over 100 crystals, our DFT code's and VASP's mean charges of an element differed by 0.01 e in the median, and by about 0.3 e at most, in perchlorates, where our DFT code's match a calculation with all the electrons."}, "notes": ["A Bader charge is not an oxidation state: in a salt it's usually smaller, and in an alloy it also counts how the atoms share the space.", "Our own script averages the atoms' charges, and gives any maximum of the density on a bond between two like atoms of a non-metal or metalloid to those atoms.", "The remaining notes are on the crystal's structure and ground state.", "In our tests on oxides, the gap in r²SCAN with a U missed measured ones by 0.5 eV on average, and was about as often too wide as too narrow.", "r²SCAN+U can choose the wrong magnetic order, or give one to a crystal that really has none."], "caution": "The crystal's structure or ground state is in some doubt; see the notes after the results.", "values": {"mean_charges_e": {"Ba": 1.59, "Co": 1.63, "O": -1.2}, "mean_basin_volumes_Å3": {"Ba": 25.8, "Co": 9.2, "O": 17.3}}, "structure": {"cell": {"a": 8.078, "b": 11.848, "c": 5.703}, "sites": [["Ba", "8g", 0.2428, 0.1413, 0.25], ["Co", "4c", 0, 0.8574, 0.25], ["O", "8f", 0, 0.2386, 0.5049], ["O", "8g", 0.1943, 0.9277, 0.25]], "relaxed_in": "r²SCAN+U (U = 2.3 eV on Co)", "starting_structure": "a calculated one from the Alexandria database"}, "ground_state": {"method": "r²SCAN+U", "program": "our DFT code", "energy_above_hull_meV_per_atom": 122, "magnetic_order": "antiferromagnetic"}, "notes_on_the_results": {"notes": ["The basins leave out 5% of the cell, where the density is under 0.001 electrons per bohr³.", "The remaining notes are on the crystal's structure and ground state.", "The crystal lies 122 meV per atom above another structure of this formula, one from the Materials Project in space group P2_1/c."]}, "run_times": {"this_property": ["Our DFT code, r²SCAN+U single point with Bader charges (28 atoms, 96 k-points, spin-polarised): 1.7 min on 16 vCPUs (Intel Xeon)."]}}